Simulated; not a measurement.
{"formula": "La2Zn6Ge3", "space_group": "P-62m", "property": "dilute substitutional solute", "of": {"solute": "C", "on_the_site_of": "Ge"}, "method": {"name": "r²SCAN supercell, relaxed in a fixed cell and corrected for its strain", "program": "dft", "known_error": "In pure non-magnetic metals, plain r²SCAN missed 22 measured heats of solution by 0.13 eV on average and up to 0.5, 32 changes of volume by 0.6 Å³ and up to 3.8, with transition metals' the worst, and 18 bindings with a vacancy by 0.07 eV and up to 0.2, and all three heats at saturation were 0.3 to 0.7 eV too high; no compound was checked."}, "notes": ["One atom of C took the place of one of Ge in a supercell of 66 atoms that repeats every 11.3 Å, and the atoms were relaxed in the fixed cell."], "values": {"replaces": "Ge", "heat_of_solution_from_its_element_eV": 2.64, "chemical_potential_of_the_replaced_atom_for_that_heat_from_its_element_eV": -0.32, "heat_of_solution_at_saturation_eV": 2.64, "change_of_volume_Å3_per_solute_atom": -11.9}, "structure": {"cell": {"a": 7.673, "c": 4.136}, "sites": [["La", "2c", "1/3", "2/3", 0], ["Zn", "3f", 0.1873, 0, 0], ["Zn", "3g", 0.7111, 0, 0.5], ["Ge", "3g", 0.377, 0, 0.5]], "relaxed_in": "r²SCAN", "starting_structure": "a measured one from the Crystallography Open Database"}, "ground_state": {"method": "r²SCAN", "program": "dft", "energy_above_hull_meV_per_atom": 0, "magnetic_order": "none"}, "notes_on_the_results": {"notes": ["Its heat of solution on Ge is 2.64 eV, counted from graphite (space group P6_3/mmc). That is for the growth of the host that favours the solute most, with a chemical potential, counted from the element at 0 K, of −0.32 eV for Ge, in equilibrium with solid LaZn₃Ge from Alexandria. None of the compounds of C that were calculated would form first in that growth, so the heat at saturation is the same. The higher the heat at saturation, the less dissolves there. The other elements' sites weren't calculated, and may be cheaper.", "Relaxing moves the nearest atoms: 5 Zn by between 0.52 Å inwards and 0.16 Å outwards. The C ends 0.22 Å off the site, and as nearest neighbours has 5 Zn at 2.10 to 2.94 Å. By the cell's stress and the host's bulk modulus, each atom of C would shrink the crystal by 11.9 Å³, or 62% of a mean atom's volume. For the fixed cell's strain, 0.02 eV has been taken off its energy there. For a large misfit, larger cells changed the heats by up to 0.2 eV in our three tests, and may change them by more. This state has no moments, and no run started with one on the solute.", "No site between the atoms was calculated, and C usually prefers one in a metal. The cell was relaxed again after the C had been pushed 0.3 Å off its place, so that no symmetry could hold it. That gained no more than 0.02 eV. A lower form may still have been missed. Zero-point motion and the entropy of vibrations are left out."]}, "run_times": {"this_property": ["Choice of a supercell: 2 s on 16 vCPUs (AMD EPYC).", "r²SCAN single point, 3 runs (11 atoms, 750 k-points): 47 to 55 s each on 4 vCPUs, summing to 2.5 min.", "r²SCAN single point (66 atoms, 5×5×5 k-mesh): 3.7 min on 16 vCPUs (AMD EPYC).", "r²SCAN relaxation in a fixed cell, 3 runs (66 atoms, 3×3×3 k-mesh): from 1.7 min (5 steps) to 4.0 min (6 steps) on 16 vCPUs (AMD EPYC), summing to 7.8 min.", "Together these used 3.2 vCPU-hours.", "Its runs, timed or not, include those on the perfect crystal, but not any shared ones behind its elements' energies and its competing phases."]}}